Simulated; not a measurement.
{"formula": "GdCI", "space_group": "C2/m", "property": "magnetic ground state among collinear orders", "method": {"name": "r²SCAN+rVV10", "program": "dft", "known_error": "On compounds whose moments are Gd's in our tests, it told rightly whether a magnet has a net moment or is an antiferromagnet in 74 of 88, and gave a net moment to 14 of the 68 antiferromagnets. Its competing phases and elements may have used any of our builds. Put on one zero, their energies agreed within 0.13 meV per atom in nine of ten, but about one magnetic run in fifty ended in another state."}, "notes": ["The moments are spins alone, and a site's is that within a sphere whose radius is about 0.4 of its atom's shortest bond.", "The values with spin–orbit coupling rest on a further run, with no atom moved and the spins started along c. All the others leave it out.", "Without a U, r²SCAN+rVV10 can turn an insulating oxide or halide with moments into a metal."], "caution": "Some of these results are doubtful; see the notes after them.", "structure": {"cell": {"a": 7.299, "b": 3.943, "c": 10.513, "beta": 93.78}, "sites": [["Gd", "4i", 0.1437, 0, 0.1332], ["C", "4i", 0.4234, 0, 0.03], ["I", "4i", 0.1742, 0, 0.6662]], "relaxed_in": "r²SCAN+rVV10", "starting_structure": "a calculated one, made by putting other elements into a structure from the Materials Project or the Crystallography Open Database and relaxing it with the learned potential PET-OMat"}, "values": {"magnetic_order": "antiferromagnetic", "kind_of_order_is_decided_in_this_method": true, "net_moment_μB_per_formula_unit": 0.0, "site_moments_μB": {"Gd": [6.93, -6.93]}, "with_spin_orbit": {"sizes_of_spin_moments_μB": {"Gd": 6.9}}, "without_it_on_the_same_k_points": {"sizes_of_spin_moments_μB": {"Gd": 6.92}}, "list_of_orders": [{"order": "spins opposed in all of the Gd–Gd pairs at 3.41 Å, none at 3.83 Å and none at 8.02 Å", "energy_meV_per_magnetic_atom": -14.4}, {"order": "the ground state's order (spins opposed in none of the Gd–Gd pairs at 3.41 Å, all at 3.83 Å and none at 8.02 Å)", "energy_meV_per_magnetic_atom": -13.4}, {"order": "spins opposed in none of the Gd–Gd pairs at 3.41 Å, all at 3.83 Å and all at 8.02 Å", "energy_meV_per_magnetic_atom": -13.3}, {"order": "spins opposed in all of the Gd–Gd pairs at 3.41 Å, none at 3.83 Å and all at 8.02 Å", "energy_meV_per_magnetic_atom": -11.9}, {"order": "parallel spins", "energy_meV_per_magnetic_atom": 0}]}, "ground_state": {"method": "r²SCAN+rVV10", "program": "dft", "energy_above_hull_meV_per_atom": 0}, "notes_on_the_results": {"notes": ["By their coarse meshes of k-points, the list's energies can be several meV off.", "Spins are parallel out to 3.39 Å, and opposed in all of the Gd–Gd pairs at 3.84 Å and in none at 3.94 Å.", "This is the lowest state found from 16 collinear starts. The list's distances and energies, per Gd, are from rougher runs with fewer k-points, on the structure relaxed from parallel spins. With the two compared states relaxed and with the full k-points, this state lies 14.6 meV per Gd below parallel spins. The order that is lowest in the list has no final run to set against this one, so the pattern of the opposed spins is in doubt. The list leaves out further states, from −3.8 up.", "By our own fit to the orders' energies, the couplings compete. So a non-collinear order, which this search leaves out, may be lower.", "r²SCAN+rVV10 can choose the wrong magnetic order in a metal."]}}